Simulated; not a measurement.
{"formula": "MoN", "space_group": "Pbcm", "property": "relaxed structure and ground state", "method": {"name": "PBE+U (U = 4.38 eV on Mo)", "program": "dft", "in_general": "The crystal is relaxed with density functional theory in a plane-wave PAW code, using PBE+U, with spin. That is PBE, a GGA functional, with Dudarev's U of 2.4 eV on V, 2.8 eV on Cr, 3.9 eV on Mn, 3.5 eV on Fe, 3.32 eV on Co, 6.2 eV on Ni, 4.38 eV on Mo and 6.2 eV on W. DFT starts from a learned potential's guess (PET-MAD or PET-OMat) where that lies near the starting structure, and from the starting structure too where the guess goes far. A few collinear magnetic orders are tried wherever a moment survives, and the relaxation keeps the starting symmetry unless such an order, or an order of the orbitals, lowers it. All this is at 0 K, for perfectly ordered crystals, without zero-point energy, spin–orbit coupling or long-range dispersion forces. Each U acts on the metal's d orbitals, made orthogonal to its neighbours' orbitals. The values are those that Wang et al. use (2021, Sci. Rep. 11, 15496), but we refitted V's, Cr's and Fe's to measured enthalpies, since theirs act on other orbitals and are too strong on these. With a U the d electrons can settle in several states. So where a magnetic ion's electrons have a choice of orbitals, or a magnet has little or no gap, the DFT code searches for the lowest state within the cell. Where its orbitals have less symmetry than the crystal, the atoms are free to follow.", "caveats": ["The U was chosen for oxides and halides, and favours moments. In our tests of r²SCAN+U the alloy FeAl, which has no magnetic order, got 2.7 μB on Fe."]}, "notes": ["The U was chosen for oxides and halides, and favours moments. In our tests of r²SCAN+U the alloy FeAl, which has no magnetic order, got 2.7 μB on Fe."], "structure": {"cell": {"a": 3.043, "b": 5.385, "c": 5.515}, "sites": [["Mo", "4c", 0.223, 0.25, 0], ["N", "4d", 0.282, 0.5771, 0.25]], "relaxed_in": "PBE+U (U = 4.38 eV on Mo)", "starting_structure": "a measured one from the Crystallography Open Database", "before_relaxation": {"space_group": "P6_3mc", "cell": {"a": 5.737, "c": 5.619}, "sites": [["Mo", "2a", 0, 0, 0], ["Mo", "6c", 0.4885, 0.5115, 0], ["N", "2b", "1/3", "2/3", 0.73], ["N", "6c", 0.1676, 0.8324, 0.2575]]}}, "values": {"volume_Å3_per_atom": 11.3, "density_g_per_cm3": 8.08, "band_gap_eV": 1.81, "least_direct_gap_eV": 1.99, "magnetic_order": "antiferromagnetic", "net_spin_moment_μB_per_formula_unit": 0.0, "largest_atomic_spin_moment_μB": 1.64}, "measured": ["Measured at an unlisted temperature, in space group P6_3mc: a = 5.737 Å and c = 5.619 Å (Bull et al., Journal of Solid State Chemistry 177, 1488, 2004; COD 1532798). The relaxed volume is 12.8% larger. The relaxed crystal is more symmetric than the measured one: its cell's shape differs by strains of up to 5.9%, and its atoms are displaced by up to 0.18 Å. The measured crystal has twice as many atoms in its primitive cell."], "notes_on_the_results": {"notes": ["Relaxed MoN: space group Pbcm, 8 atoms in the primitive cell, 11.30 Å³ per atom, 8.08 g/cm³", "The crystal began in space group P6_3mc with 16 atoms in the primitive cell, and lost some of that symmetry, though it ended within 0.03 Å of some that it had lacked.", "Neighbours: Mo has 6 N (4 at 2.24 and 2 at 2.26 Å) and 8 Mo at 2.76 to 3.18 Å [MoN₆ octahedron, angles 84 to 96°]. N has 6 Mo (4 at 2.24 and 2 at 2.26 Å).", "Formation energy: not given, since in PBE+U it is measured from an energy of Mo fitted to oxides and halides, which may not hold here. In our tests in r²SCAN+U such fitted energies put FeS₂, MoS₂, VN, WC and NiAl 0.3 to 0.6 eV per atom above their measured enthalpies.", "Energy above competing phases: not given, for the same reason.", "Magnetism: antiferromagnetic, with no net moment. Spins are opposed in all of the Mo–Mo pairs at 2.76 Å and in all at 3.01 Å. The spins form (102) layers 0.9 to 1.1 Å apart, two up and two down. In the usual hexagonal axes of the undistorted crystal, they are (112) layers. The moments within atomic spheres, whose radii are about 0.4 of each atom's shortest bond and so grow with it, are Mo ±1.64 μB.", "This is the lowest state found from 35 collinear starts. On one structure close to the final one, rougher runs with fewer k-points give the states these energies in meV per Mo, by the share of Mo–Mo pairs that are opposed: all at 2.76 Å, all at 3.04 Å, half at 3.09 Å, none at 4.11 Å, half at 4.14 Å and all at 5.38 Å, −419; all at 2.76 Å, none at 3.04 Å, all at 3.09 Å, all at 4.11 Å, none at 4.14 Å and none at 5.38 Å, −347; this order (all at 2.76 Å, all at 3.04 Å, half at 3.09 Å, none at 4.11 Å, half at 4.14 Å and none at 5.38 Å), −300; half at 2.76 Å, all at 3.04 Å, half at 3.09 Å, half at 4.11 Å, half at 4.14 Å and all at 5.38 Å, −259; parallel (0.9 to 1.7 μB on Mo), 0. With each relaxed and with the full k-points, this state lies 253 meV per Mo below the state that parallel spins led to. The order that is lowest in the list ends 87 meV per Mo above this one. Some spins of a parallel start turned over by themselves, so there is no relaxed parallel state to compare with. The list leaves out further states, from −215 up. In the list, the state at 0 is a metal.", "Occupations of the d shells' natural orbitals, out of 1 for each spin, with U = 4.38 eV on Mo: Mo, majority 0.95 × 2, 0.89, 0.38, 0.37 and minority 0.29 × 2, 0.25, 0.15 × 2.", "A run that starts from free atoms' orbitals, with high parallel spins, ends instead in a metal. That lies 6 meV per atom above the lowest state that a search of the orbitals finds, with both on a starting guess that a learned potential had relaxed and DFT hadn't.", "Band gap (PBE+U): 1.81 eV, indirect. The least direct gap is 1.99 eV. That is in the zone of the magnetic cell, which is twice as large as the crystal's primitive cell and folds its bands."], "on_the_method": {"caveats": ["Formation energy: not given, since in PBE+U it is measured from an energy of Mo fitted to oxides and halides, which may not hold here. In our tests in r²SCAN+U such fitted energies put FeS₂, MoS₂, VN, WC and NiAl 0.3 to 0.6 eV per atom above their measured enthalpies."]}}, "run_times": {"this_calculation": ["PBE+U single point, 2 runs (16 atoms, 4×4×4 k-mesh, spin-polarised): 20 to 43 s each on 4 vCPUs (AMD EPYC).", "PBE+U single point, 17 runs (spin-polarised, light settings): from 25 s (16 atoms, 180 k-points) to 8.0 min (32 atoms, 90 k-points) on 16 vCPUs, summing to 41 min.", "PBE+U search for the lowest filling of the orbitals (16 atoms, 3×3×3 k-mesh, spin-polarised, light settings): 4.1 min on 4 vCPUs (AMD EPYC).", "PBE+U single point, 6 runs (16 atoms): from 7 s (180 k-points, light settings) to 25 s (4×4×4 k-mesh, spin-polarised) on 4 vCPUs (AMD EPYC), summing to 1.9 min.", "PBE+U single point, 24 runs (spin-polarised): from 7 s (16 atoms, 192 k-points, light settings) to 3.7 min (32 atoms, 96 k-points, light settings) on 16 vCPUs, summing to 17 min.", "PBE+U relaxation, 9 runs (spin-polarised): from 38 s (16 atoms, 240 k-points, 5 steps) to 3.9 min (32 atoms, 60 k-points, 12 steps) on 16 vCPUs, summing to 22 min.", "PBE+U relaxation, with its SCF unconverged, 3 runs (spin-polarised): from 3.7 min (16 atoms, 240 k-points) to 9.8 min (32 atoms, 120 k-points) on 16 vCPUs, summing to 21 min.", "PBE+U relaxation, 2 runs (32 atoms, spin-polarised): 53 min (60 k-points, 16 steps) and 2.6 h (120 k-points, 24 steps) on 32 vCPUs.", "PBE+U relaxation, 5 runs (spin-polarised): from 2.2 min (16 atoms, 60 k-points, 9 steps) to 27 min (16 atoms, 240 k-points, 15 steps) on 16 vCPUs, summing to 54 min.", "PBE+U single point with band energies, 3 runs (16 atoms, 200 k-points, spin-polarised): from 13 s (bands at 53 k-points) to 17 s (bands at 129 k-points) on 16 vCPUs (Intel Xeon), summing to 43 s.", "Together these used 153 vCPU-hours."]}}